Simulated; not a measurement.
{"subject": "Diffusion of one Os adatom on Hf(0001)", "series": ["Adatoms on Hf(0001), in which the adatom changes", "Os adatoms on metals' close-packed faces, in which the substrate's metal changes"], "substrate": "The cell has Hf₆₄ and one adatom, in 12.64 × 12.64 Å at 60°, and is 22.8 Å high. It was cut from the hcp crystal (a = 3.160 Å in PBEsol, and r²SCAN+rVV10's c/a of 1.577), with close-packed rows along x, and its lowest 32 atoms are held. The clean slab was relaxed in each semilocal method, also from one random shake, which found nothing lower by over 0.02 eV. No other reconstruction was tried, whatever the real face does.", "method": {"PBEsol": "Plane-wave PAW in the DFT code, with a cutoff of 420 eV (the middle of a smooth one), 3 × 3 k-points centred on Γ, Gaussian smearing of 0.15 eV extrapolated to zero, and a dipole correction. Sites and saddles were run without spin, unless a test of each found a lower magnetic state. Each site and saddle is converged to 0.03 eV/Å on DFT's own forces, and each saddle's DFT curvature along its path is negative or nearly zero, unless a doubt says otherwise. Forces had an SCF tolerance of 1e-6 eV an atom, which is looser than the default. Each energy had the default, and the program's search for lower electronic states. In a magnetic slab that search keeps the order of the slab's moments.", "r²SCAN+rVV10": "Converged in the same way at its own lattice constant (+0.8%), with a cutoff of 570 eV. Its points began at PBEsol's, and it had no search of its own for other sites or paths.", "RPBE": "Converged in the same way at its own lattice constant (+2.3%), with a cutoff of 420 eV. Its points began at PBEsol's, and it had no search of its own for other sites or paths.", "search": "The learned potential PET-MAD-S v1.6.0 and then PET-OMAD-S v1.0.0, corrected to this case's 25 PBEsol points, proposed the structures. From 6 unlike places it found 1 site and traced 1 path between sites, and 1 exchange with one surface atom, of which DFT followed the lowest if it came within about 0.6 eV of the hops. Every energy here is DFT's, but which sites a saddle joins, and the stability of each point in other directions, rest on that corrected potential. An exchange that DFT didn't follow can still end far below the adatom's lowest site.", "left_out": "The energies have no zero-point or thermal part, and no spin–orbit coupling. The cell is neutral, and the surface has no defects but those named."}, "known_errors": ["Against 87 measured barriers on flat faces, mostly of metals, r²SCAN+rVV10's median error is 26% (0.08 eV), more often too high than too low, which misses our mark of 20%. Between cases that share an adatom or a substrate and differ by over 0.1 eV, it has the right order in 169 of 186 pairs, with a mean error of 47% of the mean difference. The measurements have errors too, and those of different laboratories sometimes differ severalfold. On the 67 that all three have, the median errors are 25% in r²SCAN+rVV10, 26% in PBEsol and 19% in RPBE.", "Against 26 measured adsorption energies of metal atoms, nearly all on metals, r²SCAN+rVV10's median error is 26% (0.53 eV; always guessing the measured median gives 15%), and it binds too strongly in 21. That misses our mark of 10%.", "A harder search from other starts, begun on another potential, was made for 24 random cases of this sort. It changed none of 31 barriers by over 0.03 eV, and 2 more had a value in only one of the searches. Rearranged structures are only met by chance, and it met one over 0.1 eV below the usual search's lowest in 1 of those cases. In one its lowest site was 1.6 eV (20%) higher.", "In 15 random cases on flat metals, two more layers with a finer k-mesh and more vacuum changed barriers by a mean of 0.01 eV (2% of their mean size) and at most 0.03 eV, and adsorption energies by a mean of 0.04 eV (1% or less of their mean size) and at most 0.14 eV. In 1 case the larger cell gave no barrier. In one more the two cells' lowest sites were unlike structures, 2.8 eV apart.", "In 11 random cases on flat metals, a wider cell changed barriers by a mean of 0.01 eV (3% of their mean size) and at most 0.07 eV, and adsorption energies by a mean of 0.04 eV (1% of their mean size) and at most 0.11 eV. In one more the two cells' lowest sites were unlike structures, 1.1 eV apart."], "meanings": "An adsorption energy is from the clean slab and the free atom, and is negative where the atom binds. A barrier for hopping is the highest saddle on the lowest route that was found from the adatom's lowest site to a copy of it, less that site's energy. A structure counts as rearranged, and not as a site, if an atom of the slab has left its place, or if the adatom lies over 2 Å below where it would touch the slab from above (by covalent radii).", "doubts": ["Some of these results are doubtful; see the notes after them."], "energies_eV": {"barrier for hopping, in the easiest direction": {"PBEsol": 0.384, "r²SCAN+rVV10": 0.242, "RPBE": 0.293}, "adsorption energy": {"PBEsol": -8.797, "r²SCAN+rVV10": -7.814, "RPBE": -7.306}}, "agreement_between_methods": ["The barrier for hopping spans 0.142 eV among these 3 methods, or 46% of their mean size.", "The adsorption energy spans 1.491 eV among these 3 methods, or 19% of their mean size.", "They agree on the sign of each energy that more than one of them gives."], "rates_per_second": {"about": "At 25, 100, 250 and 400 °C, for crossing one copy of that saddle from the site that its barrier counts from, by transition-state theory with no tunnelling or recrossing. Every method takes PBEsol's prefactors, which treat the adatom alone, on a held slab, as a quantum harmonic oscillator. The prefactors haven't been checked against measurements, and an error of 0.1 eV in a barrier changes a rate 49-fold at 25 °C and 5.6-fold at 400 °C.", "hopping, in the easiest direction": {"prefactor": "3.1e12, 3.1e12, 3.1e12, 3.1e12 (from vibrations of 2.7, 2.7 and 5.1 THz at the site, and 2.5 and 4.8 THz across the saddle)", "PBEsol": "1.0e6, 2.0e7, 6.2e8, 4.1e9", "r²SCAN+rVV10": "2.5e8, 1.7e9, 1.4e10, 4.7e10", "RPBE": "3.5e7, 3.4e8, 4.6e9, 2.0e10", "fastest_over_slowest": "2.5e2, 83, 23, 12"}}, "routes_in_PBEsol": {"barrier for hopping, in the easiest direction": "Routes of this height span the whole plane. On the corrected potential one of them has 1 move, of 3.2 Å, and advances by (1.6, 2.7) Å."}, "sites_and_saddles_in_PBEsol": {"lowest site": {"place": "an fcc hollow (above no atom of the second layer)", "nearest_neighbours_A": "1 Hf at 2.48, 2 Hf at 2.49", "height_over_the_clean_slab's_outermost_atom_A": 1.73, "most_displaced_atom_of_the_slab": "Hf, by 0.07 Å", "adatom's_Hirshfeld_moment_muB": 0.0, "change_in_the_work_function_eV": -0.02, "atoms_around_the_adatom_A": "Os 0.00 0.00 0.00; Hf 0.00 -1.80 -1.71; Hf -1.56 0.91 -1.71; Hf 1.56 0.91 -1.71; Hf 3.13 -1.81 -1.67; Hf -3.14 -1.80 -1.67; Hf 0.00 3.62 -1.67"}, "saddle of the hop": {"energy_over_the_lowest_site_eV": 0.384, "place": "an hcp hollow (above an atom of the second layer)", "nearest_neighbours_A": "1 Hf at 2.49, 1 Hf at 2.50, 1 Hf at 2.51", "height_over_the_clean_slab's_outermost_atom_A": 1.73, "most_displaced_atom_of_the_slab": "Hf, by 0.10 Å", "adatom's_Hirshfeld_moment_muB": 0.0, "change_in_the_work_function_eV": 0.0, "adatom's_rough_share_of_the_motion_along_the_path": 0.57, "atoms_around_the_adatom_A": "Os 0.00 0.00 0.00; Hf 1.54 -0.92 -1.73; Hf -0.06 1.84 -1.70; Hf -1.64 -0.91 -1.68; Hf 3.13 1.84 -1.67; Hf -0.05 -3.68 -1.67; Hf -3.26 1.85 -1.68; Hf -0.06 0.00 -4.17"}}, "clean_surface": {"work_function_eV": {"PBEsol": 4.44, "r²SCAN+rVV10": 4.34, "RPBE": 4.19}, "top_layer's_d_band_centre_from_the_Fermi_level_eV": {"PBEsol": {"Hf": 1.63}}, "largest_Hirshfeld_moment_of_an_atom_muB": {"PBEsol": 0.0, "r²SCAN+rVV10": 0.88, "RPBE": 0.59}}, "free_atom": {"moment_muB": {"PBEsol": 4.0, "r²SCAN+rVV10": 4.0, "RPBE": 4.0}}, "notes_on_the_results": {"doubts": ["For the lowest site and saddle of the hop, the program warned in r²SCAN+rVV10 that a lower magnetic order may exist.", "The clean slab is magnetic in r²SCAN+rVV10 (up to 0.88 μB on an atom) and RPBE (up to 0.59 μB on an atom), but not in PBEsol. That magnetism may be an error of the functional, which its values then carry."]}, "run_times": ["r²SCAN+rVV10 relaxation of a bulk metal in the DFT code (2 atoms): 16 s on 8 vCPUs (AMD EPYC).", "r²SCAN+rVV10 relaxation of a clean slab (64 atoms): 4,021 s on 16 vCPUs (AMD EPYC).", "PBEsol relaxation of a bulk metal in the DFT code (2 atoms): 10 s on 8 vCPUs (AMD EPYC).", "PBEsol relaxation of a clean slab, 2 runs (64 atoms): 178 to 655 s each on 16 vCPUs (AMD EPYC).", "search for sites and paths on the learned potential PET-MAD-S v1.6.0 (65 atoms): 120 s on 8 vCPUs (AMD EPYC).", "PBEsol single points that steer the search in the DFT code, 2 runs (65 atoms): 18 to 21 s each on one H100.", "search for sites and paths on the learned potential PET-OMAD-S v1.0.0, corrected to the DFT points so far, 3 runs (65 atoms): 42 to 202 s each on 8 vCPUs (AMD EPYC, Intel Xeon).", "PBEsol points that settle a minimum, and its search for lower states, in the DFT code (65 atoms): 42 s on one H100.", "PBEsol points that settle a saddle, and its search for lower states, in the DFT code, 2 runs (65 atoms): 67 to 75 s each on one H100.", "PBEsol single point of a clean slab, with the search for lower states, in the DFT code (64 atoms): 679 s on 16 vCPUs (AMD EPYC).", "PBEsol states of a free atom in the DFT code (1 atoms): 23 s on 8 vCPUs (AMD EPYC).", "PBEsol single points for the adatom's vibrations in the DFT code, 2 runs (65 atoms): 26 to 27 s each on one H100.", "r²SCAN+rVV10 single point of a clean slab, with the search for lower states, in the DFT code (64 atoms): 6,740 s on 16 vCPUs (AMD EPYC 9755).", "r²SCAN+rVV10 states of a free atom in the DFT code (1 atoms): 363 s on 8 vCPUs (AMD EPYC).", "r²SCAN+rVV10 points that settle a minimum, and its search for lower states, in the DFT code (65 atoms): 132 s on one H100.", "r²SCAN+rVV10 points that settle a saddle, and its search for lower states, in the DFT code (65 atoms): 140 s on one H100.", "RPBE relaxation of a bulk metal in the DFT code (2 atoms): 22 s on 8 vCPUs (AMD EPYC).", "RPBE relaxation of a clean slab, 2 runs (64 atoms): 407 to 859 s each on 16 vCPUs (AMD EPYC).", "RPBE single point of a clean slab, with the search for lower states, in the DFT code (64 atoms): 857 s on 16 vCPUs (AMD EPYC).", "RPBE states of a free atom in the DFT code (1 atoms): 55 s on 8 vCPUs (AMD EPYC).", "RPBE points that settle a minimum, and its search for lower states, in the DFT code (65 atoms): 63 s on one H100.", "RPBE points that settle a saddle, and its search for lower states, in the DFT code (65 atoms): 111 s on one H100."]}